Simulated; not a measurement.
{"formula": "Sr2Cu2ZnO2S2", "space_group": "I4/mmm", "property": "spin–orbit splittings at the band edges", "method": {"name": "r²SCAN with spin–orbit coupling", "program": "dft", "known_error": "In our tests on 11 semiconductors with no atom heavier than tellurium, r²SCAN's split-off energies were typically 5% under the measured ones (in Carrier and Wei, arXiv:cond-mat/0403409), while its gaps are usually too narrow, and its spin splittings have had only one test against measurement (Sakano et al., arXiv:1205.3005)."}, "notes": ["The bands, and so the gap, were made self-consistent with spin–orbit coupling, with no atom moved.", "The crystal has an inversion, which with time reversal keeps every level twofold, so no band's spins are split.", "Coordinates of k are in the reciprocal axes of the conventional cell.", "The remaining notes are on the crystal's structure and ground state.", "r²SCAN puts Cu's and Ag's filled d levels too high, so such a compound's gap is typically 0.6 to 1.1 eV too narrow, and can close."], "values": {"r²SCAN_gap_without_the_coupling_eV": 1.28, "r²SCAN_gap_with_the_coupling_eV": 1.27, "valence_top_at": "near k = (0.5, 0.5, 0.43)", "conduction_bottom_at": "Γ", "valence_spin_splitting_meV": 0, "valence_spin_splitting_coefficient_α_eV_Å": 0, "conduction_spin_splitting_meV": 0, "conduction_spin_splitting_coefficient_α_eV_Å": 0}, "measured": ["Measured: band gap 2.7 eV.", "Measured: band gap 2.5 eV."], "structure": {"cell": {"a": 3.99, "c": 17.774}, "sites": [["Sr", "4e", 0, 0, 0.4082], ["Cu", "4d", 0, 0.5, 0.25], ["Zn", "2a", 0, 0, 0], ["O", "4c", 0, 0.5, 0], ["S", "4e", 0, 0, 0.1737]], "relaxed_in": "r²SCAN", "starting_structure": "a calculated one from the Materials Project"}, "ground_state": {"method": "r²SCAN", "program": "dft", "energy_above_hull_meV_per_atom": 76, "magnetic_order": "none"}, "notes_on_the_results": {"notes": ["Without the coupling, neither edge is a threefold level that lies clear of the other bands, so no split-off energy is given."]}, "run_times": {"this_property": ["r²SCAN+SOC single point with band energies (9 atoms, 64 k-points, with a search for the band edges): 27 s on 16 vCPUs (AMD EPYC)."]}}